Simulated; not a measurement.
{"formula": "In2S3", "space_group": "P-3m1", "property": "band gap under pressure", "method": {"name": "r²SCAN+rVV10, from cells of slightly less and more volume with the shape and atoms relaxed, at 0 K", "program": "dft", "known_error": "In our tests of r²SCAN on nine mostly stiff crystals without moments, the gap's dE/d ln V was on average 1.0 eV from the measured one and its dE/dP 7 meV per GPa, though a soft crystal's error per GPa can be many times that."}, "notes": ["Its molecules, chains or layers are only weakly bound to one another, so the modulus, and any slope per GPa, is rough."], "caution": "The crystal's structure or ground state is in some doubt; see the notes after the results.", "values": {"gap_slope_with_pressure_meV_per_GPa": null, "gap_slope_with_log_volume_eV": null, "least_direct_gap_slope_with_log_volume_eV": 1.37, "hydrostatic_bulk_modulus_GPa": 33.6}, "measured": ["Measured on In2S3 (I41/amd): bulk modulus 57 GPa (powder, 300 K, synchrotron X-ray diffraction in a diamond anvil cell)."], "structure": {"cell": {"a": 3.801, "c": 9.056}, "sites": [["In", "2d", "1/3", "2/3", 0.1964], ["S", "1a", 0, 0, 0], ["S", "2d", "1/3", "2/3", 0.669]], "relaxed_in": "r²SCAN+rVV10", "starting_structure": "a calculated one from the Alexandria database"}, "ground_state": {"method": "r²SCAN+rVV10", "program": "dft", "energy_above_hull_meV_per_atom": 34, "band_gap_eV": 0.93, "magnetic_order": "none"}, "notes_on_the_results": {"notes": ["With 2% less and more volume (steps of 0.02 in ln V), and the shape and atoms relaxed, the pressure changes by +0.76 and −0.58 GPa, which is a bulk modulus of 33.6 GPa. Each 1% of volume changes a by 0.13% and c by 0.74%.", "The r²SCAN+rVV10 gap changes by −94 meV when squeezed and by +83 meV when stretched. Those make no single slope, as the top of the valence bands moves to another k-point when squeezed. The squeezed side alone gives a dE/d ln V of 4.72 eV and the stretched side 4.16, and neither counts as a result.", "The least direct gap changes by −29 meV when squeezed and by +25 meV when stretched, so its dE/d ln V is 1.37 eV and its dE/dP is −40.7 meV per GPa.", "The remaining notes are on the crystal's structure and ground state.", "The crystal lies 34 meV per atom above another structure of this formula, a measured one (COD 4000813) in space group I4_1/amd.", "At its size, the gap in r²SCAN+rVV10 is typically 20 to 40% too narrow, by our tests, and can be under half the real one."]}, "run_times": {"this_property": ["r²SCAN+rVV10 relaxation in a fixed cell, 7 runs (5 atoms, 400 k-points): from 7 s (2 steps) to 31 s (4 steps) on 4 vCPUs (Intel Xeon), summing to 1.9 min.", "r²SCAN+rVV10 single point with band energies, 3 runs (5 atoms, bands at 54 k-points): from 6 s (72 k-points) to 7 s (243 k-points) on 4 vCPUs (Intel Xeon), summing to 20 s.", "Together these used 8.8 vCPU-minutes."]}}